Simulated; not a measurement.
{"formula": "Li4BaN2", "space_group": "I4_1/amd", "property": "spin–orbit splittings at the band edges", "method": {"name": "r²SCAN with spin–orbit coupling", "program": "dft", "known_error": "In our tests on 11 semiconductors with no atom heavier than tellurium, r²SCAN's split-off energies were typically 5% under the measured ones (in Carrier and Wei, arXiv:cond-mat/0403409), while its gaps are usually too narrow, and its spin splittings have had only one test against measurement (Sakano et al., arXiv:1205.3005)."}, "notes": ["The bands, and so the gap, were made self-consistent with spin–orbit coupling, with no atom moved.", "The crystal has an inversion, which with time reversal keeps every level twofold, so no band's spins are split.", "Coordinates of k are in the reciprocal axes of the conventional cell."], "values": {"r²SCAN_gap_without_the_coupling_eV": 1.07, "r²SCAN_gap_with_the_coupling_eV": 1.07, "valence_top_at": "near k = (0.39, 0.39, 0)", "conduction_bottom_at": "Γ", "valence_spin_splitting_meV": 0, "valence_spin_splitting_coefficient_α_eV_Å": 0, "conduction_spin_splitting_meV": 0, "conduction_spin_splitting_coefficient_α_eV_Å": 0}, "structure": {"origin_choice": 2, "cell": {"a": 3.836, "c": 28.163}, "sites": [["Li", "8e", 0, 0.25, 0.2988], ["Li", "8e", 0, 0.25, 0.7709], ["Ba", "4a", 0, 0.75, 0.125], ["N", "8e", 0, 0.25, 0.0536]], "relaxed_in": "r²SCAN", "starting_structure": "a calculated one, made by putting other elements into a structure from the Materials Project or the Crystallography Open Database and relaxing it with the learned potential PET-OMat"}, "ground_state": {"method": "r²SCAN", "program": "dft", "energy_above_hull_meV_per_atom": 0, "magnetic_order": "none"}, "notes_on_the_results": {"notes": ["Without the coupling, neither edge is a threefold level that lies clear of the other bands, so no split-off energy is given.", "The remaining notes are on the crystal's structure and ground state.", "At its size, the gap in r²SCAN is typically 20 to 40% too narrow, by our tests, and can be under half the real one."]}, "run_times": {"this_property": ["r²SCAN+SOC single point with band energies (14 atoms, 49 k-points, with a search for the band edges over many further k-points): 10 s on 16 vCPUs (AMD EPYC)."]}}